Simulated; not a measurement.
{"formula": "LiWO3", "space_group": "C2/m", "property": "refractive index and optical absorption", "method": {"name": "r²SCAN+U by independent particles, moved to HSE06's gap, without excitons, local fields, phonons or spin–orbit coupling", "program": "dft", "known_error": "In our tests on 54 crystals with direct gaps over 1.2 eV, it missed the refractive index measured below the gap by 3% on average, while Abbe numbers were about a quarter too high, and absorption near the edge was often only half the measured."}, "notes": ["If p, d or f levels of W form a band edge, spin–orbit coupling mixes them, which can brighten a weak or forbidden transition, though not one that parity forbids, and can shrink the spread between polarisations.", "The onsets share the error of HSE06's gap. In our tests on 25 oxides of early transition metals to which it gave 2 to 4 eV, HSE06 missed the measured gap, mostly an edge of absorption, by 0.4 eV on average, and was usually too wide.", "Coordinates of k are in the reciprocal axes of the conventional cell.", "The remaining notes are on the crystal's structure and ground state.", "A U works against bonds between atoms of Mo or W, and favours moments in their place. There are such bonds in this crystal, whose energy above the hull may therefore be much too high, unless the competing phases have them too.", "In our tests on oxides, the gap in r²SCAN with a U missed measured ones by 0.5 eV on average, and was about as often too wide as too narrow."], "structure": {"cell": {"a": 5.123, "b": 8.638, "c": 5.471, "beta": 110.61}, "sites": [["Li", "4i", 0.1578, 0, 0.3623], ["W", "4g", 0, 0.3509, 0], ["O", "4i", 0.2558, 0, 0.7424], ["O", "8j", 0.233, 0.3238, 0.8016]], "relaxed_in": "r²SCAN+U (U = 3 eV on W)", "starting_structure": "a calculated one from the Alexandria database"}, "values": {"refractive_index_at_long_wavelengths": 2.29, "electronic_permittivity": 5.26, "refractive_index_at_589_nm": 2.52, "refractive_index_at_589_nm_by_polarisation": {"at 42° from c": 2.03, "at 21° from a": 2.48, "along b": 2.96}, "birefringence_at_long_wavelengths": 0.583, "birefringence_at_589_nm": 0.928, "abbe_number": null, "onset_of_direct_absorption_at_1_per_μm_eV": 2.33, "onset_above_band_gap_eV": 0.1, "onset_of_direct_absorption_at_10_per_μm_eV": 2.62, "direct_absorption_at_589_nm_per_μm": 0, "efficiency_of_an_ideal_solar_cell_0.5_μm_thick_by_direct_absorption_percent": 15.0}, "ground_state": {"method": "r²SCAN+U", "program": "dft", "energy_above_hull_meV_per_atom": 58, "magnetic_order": "none"}, "notes_on_the_results": {"notes": ["Every transition is moved up by 0.32 eV, which makes the least direct gap 2.32 eV, as in HSE06. The band gap in HSE06 is 2.24 eV, and without phonons nothing is absorbed between the two.", "The transition across r²SCAN+U's least direct gap, at the zone-boundary point k = (0, 0, 0.5), is weak: its Kane energy 2|p|²/m is 0.16 eV, as a mean over polarisations. The first transition at that point whose mean Kane energy is 1 eV or more lies 0.60 eV higher.", "Some polarisation reaches 1 per μm at 2.32 eV, and at 4.05 eV all of them do, a spread of 1.72 eV. The first polarisation lies at 21° from a and the last at 49° from c, 82° apart.", "Up to 9 eV, the mean ε₂, smoothed by 0.1 eV, has 5 peaks, of which the lowest in energy and the most prominent are 1.8 at 2.6 eV, 3.4 at 3.4 eV, 4.7 at 4.3 eV and 5.7 at 6.1 eV.", "The mean index rises by 0.1636 from 656 to 486 nm, for an Abbe number of 9.3, which doesn't count, since the crystal absorbs at or near those wavelengths.", "Sunlight (AM1.5G) offers 10.0 mA/cm² above the band gap of 2.24 eV, of which a film 500 nm thick on a mirror, with no reflection at its front, absorbs 8.4 by direct transitions. With only the radiative loss of a perfect absorber with that gap, a film's efficiency would be 15.0%."]}, "run_times": {"this_property": ["HSE06 single point with band energies (10 atoms, 84 k-points, bands at 2 k-points): 42 s on 16 vCPUs (Intel Xeon).", "r²SCAN+U single point with independent-particle optics (10 atoms, 360 k-points, 180-point k-mesh for the optics, 72 bands, k·p interpolation between the k-points): 50 s on 4 vCPUs (Intel Xeon).", "r²SCAN+U single point with independent-particle optics (10 atoms, 360 k-points, 1 k-point for the optics, 25 empty bands): 34 s on 4 vCPUs (Intel Xeon).", "Together these used 17 vCPU-minutes."]}}